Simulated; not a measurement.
{"formula": "Y6RhPd2", "space_group": "Immm", "property": "Bader charges", "method": {"name": "r²SCAN, with Bader's analysis of the density", "program": "our DFT code", "known_error": "In our tests on over 100 crystals, our DFT code's and VASP's mean charges of an element differed by 0.01 e in the median, and by about 0.3 e at most, in perchlorates, where our DFT code's match a calculation with all the electrons."}, "notes": ["Sites are numbered by element in the order of the structure's list, and are given only where an element's atoms differ by 0.05 e or more.", "A Bader charge is not an oxidation state: in a salt it's usually smaller, and in an alloy it also counts how the atoms share the space.", "Our own script averages the atoms' charges, and gives any maximum of the density on a bond between two like atoms of a non-metal or metalloid to those atoms.", "Electrons between the atoms, as in an electride, count as an atom's unless the density has a maximum there."], "values": {"mean_charges_e": {"Y": 1.15, "Rh": -2.9, "Pd": -1.99}, "charges_of_unlike_sites_e": {"Y1": 1.27, "Y2": 1.22, "Y3": 0.95, "Rh1": -2.76, "Rh2": -3.04, "Pd1": -1.95, "Pd2": -2.02}, "mean_basin_volumes_Å3": {"Y": 21.0, "Rh": 40.0, "Pd": 30.0}}, "structure": {"cell": {"a": 9.638, "b": 9.676, "c": 9.695}, "sites": [["Y", "8l", 0, 0.3318, 0.3], ["Y", "8m", 0.1714, 0, 0.259], ["Y", "8n", 0.1834, 0.2619, 0], ["Rh", "2a", 0, 0, 0], ["Rh", "2d", 0.5, 0, 0.5], ["Pd", "4e", 0.3383, 0, 0], ["Pd", "4h", 0, 0.1319, 0.5]], "relaxed_in": "r²SCAN", "starting_structure": "a calculated one from the Alexandria database"}, "ground_state": {"method": "r²SCAN", "program": "our DFT code", "energy_above_hull_meV_per_atom": 63, "magnetic_order": "none"}, "run_times": {"this_property": ["Our DFT code, r²SCAN single point with Bader charges (18 atoms, 192 k-points): 29 s on 16 vCPUs (Intel Xeon)."]}}